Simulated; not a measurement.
{"formula": "MgPd2Cu", "space_group": "Fm-3m", "property": "plasma frequency and Fermi velocity", "method": {"name": "r²SCAN", "program": "The DFT code and BoltzTraP2 26.3.1", "known_error": "In our tests on 28 metals, its plasma frequencies missed the measured ones by 13% in the median and were mostly too high, most of all in the magnets Fe and FeSn, at 1.7 and 2.6 times the measured."}, "notes": ["BoltzTraP2 interpolated the bands from 120 irreducible k-points. The sums over the Fermi surface are at 300 K, without spin–orbit coupling. The plasma frequency is Drude's, unscreened. All electrons are taken to have one mean free path λ, which isn't calculated. Correlations that make electrons heavier are left out."], "structure": {"cell": {"a": 6.104}, "sites": [["Mg", "4a", 0, 0, 0], ["Pd", "8c", 0.25, 0.25, 0.25], ["Cu", "4b", 0.5, 0.5, 0.5]], "relaxed_in": "r²SCAN", "starting_structure": "a calculated one from the Open Quantum Materials Database"}, "values": {"plasma_frequency_eV": 5.77, "rms_fermi_velocity_1e5_m_per_s": 10.2, "resistivity_times_mean_free_path_1e-16_ohm_m2": 15.2}, "ground_state": {"method": "r²SCAN", "program": "dft", "energy_above_hull_meV_per_atom": 0, "magnetic_order": "none"}, "notes_on_the_results": {"notes": ["On their own k-mesh, these sums have 0.17 states per eV and atom at the Fermi level."]}, "run_times": {"this_property": ["r²SCAN single point with band energies, 3 runs (4 atoms, 9×9×9 k-mesh): from 5 s (bands at 56 k-points) to 7 s (bands at 320 k-points) on 4 vCPUs (AMD EPYC), summing to 17 s.", "BoltzTraP2, band interpolation and Boltzmann transport, 2 runs (4 atoms, 3 bands): 6 s (56 irreducible k-points) and 7 s (120 irreducible k-points) on 4 vCPUs (Intel Xeon).", "Together these used 2.0 vCPU-minutes."]}}